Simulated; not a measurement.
{"formula": "BaLa2CuO5", "space_group": "I4/mcm", "property": "effective masses", "method": {"name": "r²SCAN without spin–orbit coupling or phonons, as the bare bands' conductivity masses, averaged over each edge's carriers at 300 K", "program": "The DFT code and BoltzTraP2 26.3.1"}, "notes": ["A carrier's mass is the harmonic mean over directions.", "The distance to the next band is the least at one k-point, among the states within 0.1 eV of the edge.", "The masses are averaged over magnetic domains.", "The moments are held in their order, which a real crystal may have lost at 300 K. Another order, even of nearly the same energy, can halve or double a heavy mass.", "Coordinates of k are in the reciprocal axes of the conventional cell.", "The remaining notes are on the crystal's structure and ground state.", "r²SCAN can choose the wrong magnetic order, or give one to a crystal that really has none."], "caution": "Some of these results are doubtful; see the notes after them.", "structure": {"cell": {"a": 6.88, "c": 11.634}, "sites": [["Ba", "4a", 0, 0, 0.25], ["La", "8h", 0.1738, 0.6738, 0], ["Cu", "4b", 0, 0.5, 0.25], ["O", "4c", 0, 0, 0], ["O", "16l", 0.142, 0.642, 0.368]], "relaxed_in": "r²SCAN", "starting_structure": "a calculated one from the Alexandria database"}, "values": {"electron_mass_mₑ": 15, "electron_masses_by_direction_mₑ": {"in the ab plane": 26, "along c": 7.8}, "electron_density_of_states_mass_mₑ": 15, "effective_density_of_conduction_states_at_300_K_per_cm3": 1.4e+21, "conduction_bottom_at": "zone-boundary point k = (0.5, 0.5, 0)", "distance_to_the_next_conduction_band_of_its_spin_eV": 2.43, "hole_mass_mₑ": 4.0, "hole_masses_by_direction_mₑ": {"in the ab plane": 5.2, "along c": 2.7}, "hole_density_of_states_mass_mₑ": 3.5, "effective_density_of_valence_states_at_300_K_per_cm3": 1.7e+20, "valence_top_at": "Γ", "distance_to_the_next_valence_band_of_its_spin_eV": 0.25}, "ground_state": {"method": "r²SCAN", "program": "dft", "energy_above_hull_meV_per_atom": 55, "magnetic_order": "antiferromagnetic"}, "notes_on_the_results": {"notes": ["The gap of these bands, 0.47 eV, is well under HSE06's, 2.60, but HSE06 can overstate the gaps of such compounds, so either may be the nearer.", "The remaining notes are on the crystal's structure and ground state.", "The crystal lies 55 meV per atom above another structure of this formula, one from our own calculations in space group P4/mbm.", "A distortion to a lower symmetry strains the crystal by up to 0.8% and shifts atoms by up to 0.06 Å, which is averaged out in the structure that is given.", "Without a U, the gap in r²SCAN of a compound with moments on an open d shell can be several times too narrow."], "on_the_method": {"known_error": "We have no test on magnets or on bands as narrow as its electrons' and holes', whose masses depend strongly on the functional, and whose real carriers often hop as small polarons."}}, "run_times": {"this_property": ["r²SCAN single point with band energies, 5 runs (18 atoms, 128 k-points, spin-polarised): from 24 s (bands at 21 k-points) to 2.1 min (bands at 320 k-points) on 16 vCPUs (AMD EPYC), summing to 6.5 min.", "BoltzTraP2, band interpolation and Boltzmann transport (18 atoms, 6 bands, 217 irreducible k-points): 5 s on 4 vCPUs (AMD EPYC).", "Together these used 1.7 vCPU-hours."]}}